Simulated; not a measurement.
{"formula": "CoRuAl2", "space_group": "Fm-3m", "property": "plasma frequency and Fermi velocity", "method": {"name": "r²SCAN", "program": "The DFT code and BoltzTraP2 26.3.1", "known_error": "In our tests on 28 metals, its plasma frequencies missed the measured ones by 13% in the median and were mostly too high, most of all in the magnets Fe and FeSn, at 1.7 and 2.6 times the measured."}, "notes": ["BoltzTraP2 interpolated the bands from 213 irreducible k-points. The sums over the Fermi surface are at 300 K, without spin–orbit coupling, averaged over magnetic domains. The plasma frequency is Drude's, unscreened. All electrons are taken to have one mean free path λ, which isn't calculated. Correlations that make electrons heavier are left out.", "These are the figures of the magnetic order that is given, and can change much with that order."], "caution": "The crystal's structure or ground state is in some doubt; see the notes after the results.", "values": {"plasma_frequency_eV": 5.21, "rms_fermi_velocity_1e5_m_per_s": 6.9, "resistivity_times_mean_free_path_1e-16_ohm_m2": 12.9}, "structure": {"cell": {"a": 5.832}, "sites": [["Co", "4a", 0, 0, 0], ["Ru", "4b", 0.5, 0.5, 0.5], ["Al", "8c", 0.25, 0.25, 0.25]], "relaxed_in": "r²SCAN", "starting_structure": "a calculated one from the Open Quantum Materials Database"}, "ground_state": {"method": "r²SCAN", "program": "dft", "energy_above_hull_meV_per_atom": 0, "magnetic_order": "antiferromagnetic"}, "notes_on_the_results": {"notes": ["On their own k-mesh, these sums have 0.27 states per eV and atom at the Fermi level.", "The remaining notes are on the crystal's structure and ground state.", "Only some starts reach its moments, and DFT often gives such a metal moments that the real one lacks, so this one's may not be real."]}, "run_times": {"this_property": ["r²SCAN single point with band energies, 3 runs (8 atoms, 2,048 k-points, spin-polarised): from 22 s (bands at 98 k-points) to 35 s (bands at 213 k-points) on 16 vCPUs (AMD EPYC), summing to 84 s.", "BoltzTraP2, band interpolation and Boltzmann transport, 2 runs (8 atoms, 12 bands): 15 s (98 irreducible k-points) and 19 s (213 irreducible k-points) on 4 vCPUs (Intel Xeon).", "Together these used 25 vCPU-minutes."]}}